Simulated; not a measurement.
{"formula": "ZnBeSe2", "space_group": "I-42d", "property": "a calculation that gave no result", "of": {"calculation": "a search for hops corrected by DFT", "settings": {"ion": "Se", "by": "interstitial", "charge": 0, "directions": 1}}, "method": {"name": "a search for hops corrected by DFT, for the crystal as relaxed in r²SCAN", "program": "UPET 0.3.1, and the DFT code"}, "notes": ["The remaining notes are on the crystal's structure and ground state.", "The gap in r²SCAN is typically 20 to 30% too narrow, by our tests."], "structure": {"cell": {"a": 5.434, "c": 10.711}, "sites": [["Zn", "4a", 0, 0, 0], ["Be", "4b", 0, 0, 0.5], ["Se", "8d", 0.2815, 0.25, 0.125]], "relaxed_in": "r²SCAN", "starting_structure": "a calculated one, made by putting other elements into a structure from the Materials Project or the Crystallography Open Database and relaxing it with the learned potential PET-OMat"}, "ground_state": {"method": "r²SCAN", "program": "dft", "energy_above_hull_meV_per_atom": 10, "magnetic_order": "none"}, "notes_on_the_results": {"notes": ["No barrier is given for interstitial Se in a neutral cell, since one candidate hop's saddle wasn't reached or wasn't sought, and the learned potential's rough energy halfway along it, 0.35 eV in this supercell, leaves open that this hop gives a lower path, once 0.16 eV is allowed for that energy's error. The search ran in the learned potential PET-MAD, in a supercell of 64 atoms that repeats every 10.9 Å, with the crystal's lattice held. The supercell is neutral, but its interstitial may pass charge to the crystal's bands, and a real one may be charged. As the potential relaxes it in this supercell, without DFT, the interstitial can rest in several forms. Form A is a pair of Se atoms 2.36 Å apart that share one Se site. Form B, which is 0.04 eV higher, is a pair of Se atoms 2.33 Å apart that share one Se site. Form C, which is 0.18 eV higher, is a pair of Se atoms 2.31 Å apart that share one Se site. Form D, which is 0.21 eV higher, is a pair of Se atoms 2.30 Å apart that share one Se site. In r²SCAN, form A is the lowest, and form B is 0.07 eV higher, form C is 0.09 eV higher and form D is 0.12 eV higher. Energies are counted from the interstitial's lowest form, and the potential's values, in the same supercell, are in brackets. Those values, all of the potential's other figures below and the lengths of the hops come from structures that the potential relaxed and DFT didn't. The interstitial's hops calculated in r²SCAN are one from form C to form C, in which 3 atoms move together, by 1.57, 1.23 and 1.23 Å, with its saddle at 0.16 eV (0.38); one from form C to form D, of 0.78 Å, at 0.17 eV (0.28); one from form C to form D, in which 3 atoms move together, by 1.60, 1.33 and 1.23 Å, at 0.17 eV (0.38); one from form A to form B, in which 3 atoms move together, by 1.24, 1.17 and 1.02 Å, at 0.17 eV (0.28); one from form A to form C, of 1.43 Å, at 0.28 eV (0.35); one from form B to form D, of 1.68 Å, at 0.32 eV (0.32); one from form A to form B, of 1.58 Å, at 0.32 eV (0.37); one from form B to form D, in which 2 atoms move, but not in step, by 1.48 and 0.88 Å, at 0.33 eV (0.32); one from form B to form B, in which 3 atoms move together, by 2.44, 1.02 and 1.02 Å, at 0.44 eV (0.36). For the lowest interstitial, the form that is 0.07 eV higher, the form that is 0.09 eV higher, the saddle at 0.17 eV, the saddle at 0.32 eV and the saddle at 0.33 eV, DFT's energy is that of a structure which the potential relaxed and DFT didn't. The potential's own energies, on structures that it relaxed and DFT didn't, give 0.32 eV in this supercell. Taken as they stand, DFT's give a path along a, or along a like direction in a separate row at 0.28 eV. That figure is at best an upper limit, and doesn't count as a value. For such a defect a potential can be much farther from DFT than for a simple ion in a salt. In the supercell the potential has 0.36 eV for the saddle that limits its own easiest path, and on the same structures, with no atom moved, a second potential, PET-OMat, has 0.29 eV."]}, "run_times": {"this_calculation": ["The learned potential PET-MAD, relaxations and nudged elastic bands for an interstitial's hops, then single points of the smaller cell in PET-OMat (65 atoms, at least 21 paths, minima and saddles relaxed again with 321 atoms): 28 min on 16 vCPUs (AMD EPYC).", "The learned potential PET-MAD, finite-difference Hessian to precondition DFT's steps, 13 runs (65 atoms): 49 to 61 s each on 4 vCPUs (AMD EPYC), summing to 12 min.", "r²SCAN single point, 20 runs (65 atoms, 1 k-point, spin-polarised): 42 to 60 s each on 4 vCPUs (AMD EPYC), summing to 18 min.", "Together these used 9.4 vCPU-hours."]}}